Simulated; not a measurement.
{"formula": "Ag2NiI4", "space_group": "Fmm2", "property": "relaxed structure and formation energy", "method": {"name": "r²SCAN+U+rVV10 (U = 2.4 eV on Ni)", "program": "our DFT code", "known_error": "On oxides and halides with a U in our tests, it missed measured formation enthalpies by 0.03 eV per atom and volumes by 2% on average. Its competing phases and elements may have used any of our builds. Put on one zero, their energies agreed within 0.13 meV per atom in nine of ten, but about one magnetic run in fifty ended in another state."}, "notes": ["A learned potential took the relaxation's first steps, and DFT finished it. No distortion of lower symmetry was looked for, except any that an order of spins or orbitals brings, so the crystal may be unstable against one.", "The values with spin–orbit coupling rest on a further run, with no atom moved and the spins started along c. All the others leave it out. In our tests on six compounds, our DFT code and VASP differed by 0.01 eV per atom on average in the coupling's effect on the formation energy.", "The hull is built from a list of measured and predicted phases of these elements, in the same method. Most of those were relaxed by a learned potential and then loosely by DFT, which in a few left the potential's cell as it was.", "The energies of the metals with a U, and of O₂, F₂ and Cl₂, each have a shift that is fitted to measured formation enthalpies.", "A label such as I1 counts that element's sites, in the structure's order.", "The formation energy is relative to fcc Ag, Ni's fitted energy and solid I₂.", "Our list of phases has no other structure of this formula, so none was compared.", "Its gap is called direct or indirect in the zone of the magnetic cell, which is twice as large as the crystal's primitive cell and folds its bands.", "In our tests on five chlorides and bromides, the gap in r²SCAN with a U was up to 1.5 eV too narrow.", "With spin–orbit coupling a gap in r²SCAN+U+rVV10 is usually too narrow, so it needn't be nearer the real one than the gap without.", "r²SCAN+U+rVV10 can choose the wrong magnetic order, or give one to a crystal that really has none.", "With a U, an order of the d orbitals can distort a crystal far more than it really does."], "caution": "Some of these results are doubtful; see the notes after them.", "values": {"formation_energy_eV_per_atom": -0.205, "energy_above_hull_meV_per_atom": 70, "band_gap_eV": 1.12, "gap_is_direct": false, "least_direct_gap_eV": 1.24, "density_g_per_cm3": 5.39, "volume_Å3_per_atom": 34.44, "magnetic_order": "antiferromagnetic", "kind_of_order_is_decided_in_this_method": true, "net_moment_μB_per_formula_unit": 0.0, "formation_energy_with_spin_orbit_eV_per_atom": -0.19, "band_gap_with_spin_orbit_eV": 0.97, "dimensions_of_bonding": 3, "is_polar": true, "nearest_neighbours_Å": {"Ni–I": 2.58, "Ag–I": 2.81}, "neighbours": {"Ag": "4 I (2 at 2.81 and 2 at 2.83 Å) [AgI₄ tetrahedron, angles 106 to 114°]", "Ni": "4 I (2 at 2.58 and 2 at 2.61 Å) [NiI₄, with angles of 102, 111 and 136°]", "I1": "1 Ni at 2.58 Å and 2 Ag at 2.83 Å", "I2": "1 Ni at 2.61 Å and 2 Ag at 2.81 Å"}, "lowest_mixture_of_other_formulas": [{"formula": "AgI", "space_group": "P6_3mc", "share_of_atoms": 0.571, "formation_energy_eV_per_atom": -0.269, "structure_is_from": "the Materials Project"}, {"formula": "NiI2", "space_group": "R-3m", "share_of_atoms": 0.429, "formation_energy_eV_per_atom": -0.283, "structure_is_from": "the Materials Project"}], "energy_above_that_mixture_meV_per_atom": 70}, "structure": {"cell": {"a": 9.046, "b": 9.399, "c": 11.343}, "sites": [["Ag", "8b", 0.25, 0.25, 0], ["Ni", "4a", 0, 0, 0.2351], ["I", "8c", 0, 0.2458, 0.6495], ["I", "8d", 0.2383, 0, 0.3646]], "relaxed_in": "r²SCAN+U+rVV10 (U = 2.4 eV on Ni)", "before_relaxation": {"source": "a calculated one from the Alexandria database", "space_group": "I-42m", "cell": {"a": 6.563, "c": 12.025}, "sites": [["Ag", "4d", 0, 0.5, 0.25], ["Ni", "2a", 0, 0, 0], ["I", "8i", 0.2345, 0.2345, 0.1126]]}}, "notes_on_the_results": {"notes": ["The crystal's relaxation began in space group I-42m with 7 atoms in the primitive cell, and didn't keep that symmetry.", "Through its 4 I, Ag shares corners with 4 Ag (Ag–I–Ag 106 to 114°) and 4 Ni. Through its 4 I, Ni shares corners with 8 Ag.", "Occupations of the d shells' natural orbitals, out of 1 for each spin, with U = 2.4 eV on Ni: Ni, majority 1.00 × 5 and minority 1.00, 0.99 × 2, 0.25, 0.19.", "The electrons with a U may settle in several states, and this is the lowest that a search found in this cell. The orbitals with a U have less symmetry than the starting structure, and the atoms were free to follow."]}, "run_times": {"relaxation_and_ground_state": ["The learned potential PET-OMat, first guess at the structure, which DFT may not use (7 atoms): 8 s on 4 vCPUs (AMD EPYC).", "Our DFT code, r²SCAN+U+rVV10 single point (7 atoms, 36 k-points, spin-polarised): 81 s on 4 vCPUs (Intel Xeon).", "Our DFT code, r²SCAN+U+rVV10 search for the lowest filling of the orbitals, 3 runs (spin-polarised, light settings): from 75 s to 3.9 min (both of those: 7 atoms, 16 k-points) on 4 vCPUs (Intel Xeon), summing to 6.7 min.", "Our DFT code, r²SCAN+U+rVV10 single point, 15 runs: from 7 s (7 atoms, 3×3×3 k-mesh, light settings) to 56 s (7 atoms, 192 k-points, spin-polarised) on 4 vCPUs (Intel Xeon), summing to 5.8 min.", "Our DFT code, r²SCAN+U+rVV10 single point, 4 runs (spin-polarised): from 10 s (7 atoms, 6×6×6 k-mesh) to 1.9 min (14 atoms, 108 k-points) on 16 vCPUs, summing to 3.4 min.", "Our DFT code, r²SCAN+U+rVV10 relaxation (7 atoms, 75 k-points, spin-polarised, 8 steps): 42 s on 16 vCPUs (Intel Xeon).", "Our DFT code, r²SCAN+U+rVV10 relaxation (7 atoms, 36 k-points, spin-polarised, 2 steps): 26 s on 4 vCPUs (Intel Xeon).", "Our DFT code, r²SCAN+U+rVV10 single point with band energies, 4 runs (14 atoms, spin-polarised): from 34 s (18 k-points, bands at 14 k-points) to 3.0 min (108 k-points, bands at 87 k-points) on 16 vCPUs (Intel Xeon), summing to 6.5 min.", "Our DFT code, r²SCAN+U+rVV10+SOC single point with band energies, 2 runs (14 atoms, 18 k-points): 64 s (with a search for the band edges over many further k-points) and 81 s (bands at 14 k-points) on 16 vCPUs (Intel Xeon).", "Together these used 4.4 vCPU-hours."]}}